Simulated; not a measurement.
{"formula": "Sn3Sb", "space_group": "P4/mmm", "property": "Bader charges", "method": {"name": "r²SCAN+rVV10, with Bader's analysis of the density", "program": "our DFT code", "known_error": "In our tests on over 100 crystals, our DFT code's and VASP's mean charges of an element differed by 0.01 e in the median, and by about 0.3 e at most, in perchlorates, where our DFT code's match a calculation with all the electrons."}, "notes": ["Sites are numbered by element in the order of the structure's list, and are given only where an element's atoms differ by 0.05 e or more.", "A Bader charge is not an oxidation state: in a salt it's usually smaller, and in an alloy it also counts how the atoms share the space.", "Our own script averages the atoms' charges, and gives any maximum of the density on a bond between two like atoms of a non-metal or metalloid to those atoms.", "Electrons between the atoms, as in an electride, count as an atom's unless the density has a maximum there.", "The values leave out spin–orbit coupling."], "structure": {"cell": {"a": 4.314, "c": 6.085}, "sites": [["Sn", "1a", 0, 0, 0], ["Sn", "1b", 0, 0, 0.5], ["Sn", "1c", 0.5, 0.5, 0], ["Sb", "1d", 0.5, 0.5, 0.5]], "relaxed_in": "r²SCAN+rVV10", "starting_structure": "a calculated one from the Alexandria database"}, "values": {"mean_charges_e": {"Sn": 0.12, "Sb": -0.35}, "charges_of_unlike_sites_e": {"Sn1": 0.0, "Sn2": 0.24, "Sn3": 0.11}, "mean_basin_volumes_Å3": {"Sn": 27.3, "Sb": 31.2}}, "ground_state": {"method": "r²SCAN+rVV10", "program": "our DFT code", "energy_above_hull_meV_per_atom": 60, "magnetic_order": "none"}, "run_times": {"this_property": ["Our DFT code, r²SCAN+rVV10 single point with Bader charges (4 atoms, 1,936 k-points): 18 s on 4 vCPUs (AMD EPYC)."]}}